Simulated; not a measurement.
{"formula": "Ce3Al", "space_group": "P6_3/mmc", "property": "sound speeds, the Debye temperature, and rough estimates of the thermal conductivity", "method": {"name": "Christoffel's equation for sound, starting from the crystal as relaxed in LAK", "program": "VASP 6.6.1", "in_general": "The elastic constants, from strained cells in the ground state's own method, give the speeds and the Debye temperature. Cahill's model gives the conductivity of a glass, and Slack's formula a rough one for the crystal, with no scattering calculated and the anharmonicity guessed from Poisson's ratio. In our test on 51 measured crystals, with r²SCAN's elastic constants, Slack's was typically off by a factor of 2.6, either way. The ground state's own program gives the stresses. Our own scripts fit the elastic constants to them, and apply the published formulas."}, "structure": {"cell": {"a": 7.089, "c": 5.575}, "sites": [["Ce", "6h", 0.8203, 0.6406, 0.25], ["Al", "2c", "1/3", "2/3", 0.25]], "relaxed_in": "LAK", "starting_structure": "a measured one from the Crystallography Open Database"}, "values": {"longitudinal_sound_speed_of_a_polycrystal_in_km/s": null, "shear_sound_speed_of_a_polycrystal_in_km/s": null, "Debye_mean_of_the_sound_speeds_in_km/s": null, "highest_sound_speed_in_any_direction_in_km/s": null, "lowest_sound_speed_in_any_direction_in_km/s": null, "acoustic_impedance_of_a_polycrystal_in_MRayl": null, "Debye_temperature_from_the_elastic_constants_in_K": null, "least_lattice_thermal_conductivity_at_300_K_by_Cahill's_model_in_W/(m_K)": null, "lattice_thermal_conductivity_at_300_K_by_Slack's_formula_in_W/(m_K)": null}, "notes_on_the_results": {"notes": ["Sound, from the elastic constants by VASP's LAK: not settled, since a strained cell's calculation failed."]}, "run_times": {"this_calculation": ["VASP, LAK single point, 3 runs (16 atoms, spin-polarised): from 68 min (75 k-points, light settings) to 3.9 h (144 k-points) on 16 vCPUs, summing to 7.5 h.", "The learned potential PET-OMat, finite-difference Hessian to precondition DFT's relaxation, 6 runs (16 atoms): 7 to 13 s each on 4 vCPUs, summing to 67 s.", "VASP, LAK relaxation, 2 runs (16 atoms, 144 k-points, spin-polarised): 50 min (4 steps) and 6.3 h (6 steps) on 32 vCPUs (AMD EPYC).", "VASP, LAK relaxation (16 atoms, 75 k-points, spin-polarised, 8 steps): 7.7 h on 16 vCPUs (AMD EPYC).", "VASP, LAK relaxation in a fixed cell for the elastic constants, unfinished (16 atoms, 320 k-points, spin-polarised): 5.0 h on 32 vCPUs (Intel Xeon).", "Together these used 633 vCPU-hours."]}}